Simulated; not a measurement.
{"formula": "VCl3·6H2O", "space_group": "P2_1/c", "property": "relaxed structure and formation energy", "method": {"name": "r²SCAN+U+rVV10 (U = 1 eV on V)", "program": "dft", "known_error": "On molecular and organic crystals with hydrogen in our tests, none with a Hubbard U, it put 14 formation energies 0.1 eV per atom below their measured enthalpies, and made volumes 5% too small, on average. Its competing phases and elements may have used any of our builds. Put on one zero, their energies agreed within 0.13 meV per atom in nine of ten, but about one magnetic run in fifty ended in another state."}, "notes": ["The hull is built from a list of measured and predicted phases of these elements, in the same method. Most of those were relaxed by a learned potential and then loosely by DFT, which in a few left the potential's cell as it was.", "The energies of the metals with a U, and of O₂, F₂ and Cl₂, each have a shift that is fitted to measured formation enthalpies.", "The formation energy leaves out zero-point energy, which matters with so much hydrogen.", "A label such as O1 counts that element's sites, in the structure's order.", "The formation energy is relative to V's fitted energy, O₂'s fitted energy, H₂ molecules and Cl₂'s fitted energy.", "Our list of phases has no other structure of this formula, so none was compared.", "In our tests on oxides, the gap in r²SCAN with a U missed measured ones by 0.5 eV on average, and was about as often too wide as too narrow.", "r²SCAN+U+rVV10 can choose the wrong magnetic order, or give one to a crystal that really has none."], "caution": "Some of these results are doubtful; see the notes after them.", "values": {"formation_energy_eV_per_atom": -1.209, "energy_above_hull_meV_per_atom": 0, "band_gap_eV": 1.84, "gap_is_direct": false, "least_direct_gap_eV": 1.86, "density_g_per_cm3": 1.92, "volume_Å3_per_atom": 10.45, "magnetic_order": "ferromagnetic", "kind_of_order_is_decided_in_this_method": false, "net_moment_μB_per_formula_unit": 2.0, "dimensions_of_bonding": 0, "is_polar": false, "nearest_neighbours_Å": {"O–H": 0.97, "V–O": 2.0, "H–Cl": 2.05}, "neighbours": {"V": "4 O at 2.00 Å and 2 Cl at 2.39 Å [VO₄Cl₂ octahedron]", "O1 and O2": "2 H at 0.98 to 1.00 Å (109 to 111° apart) and 1 V at 2.00 Å", "O3": "2 H at 0.97 and 0.98 Å (104° apart)", "H1 and H2": "1 O at 0.99 to 1.00 Å, facing 1 O at 1.60 to 1.66 Å (O–H···O 170 to 174°)", "H3, H4 and H5": "1 O at 0.98 Å, facing 1 Cl at 2.05 to 2.16 Å (O–H···Cl 159 to 176°)", "H6": "1 O at 0.97 Å, facing 1 Cl at 2.32 Å (O–H···Cl 143°)", "Cl1": "2 H at 2.05 Å (180° apart)", "Cl2": "1 H at 2.16 Å (bonded to another atom) and 1 V at 2.39 Å"}, "lowest_mixture_of_other_formulas": [{"formula": "(H3O)Cl·2H2O", "space_group": "Cc", "share_of_atoms": 0.75, "formation_energy_eV_per_atom": -1.04, "structure_is_from": "the Materials Project"}, {"formula": "V(OH)3", "space_group": "R-3", "share_of_atoms": 0.159, "formation_energy_eV_per_atom": -1.631, "structure_is_by_analogy": true}, {"formula": "VCl3", "space_group": "P-1", "share_of_atoms": 0.091, "formation_energy_eV_per_atom": -1.498, "structure_is_from": "the Materials Project"}], "energy_above_that_mixture_meV_per_atom": -33}, "structure": {"cell": {"a": 6.44, "b": 6.236, "c": 11.555, "beta": 97.56}, "sites": [["V", "2a", 0, 0, 0], ["O", "4e", 0.0869, 0.2266, 0.4299], ["O", "4e", 0.1782, 0.6626, 0.4012], ["O", "4e", 0.2055, 0.4995, 0.1972], ["H", "4e", 0.0112, 0.6291, 0.1185], ["H", "4e", 0.1989, 0.6018, 0.3233], ["H", "4e", 0.208, 0.1579, 0.6944], ["H", "4e", 0.2242, 0.1579, 0.4505], ["H", "4e", 0.3052, 0.7388, 0.4343], ["H", "4e", 0.3307, 0.5416, 0.1638], ["Cl", "2d", 0.5, 0, 0.5], ["Cl", "4e", 0.2835, 0.014, 0.1555]], "relaxed_in": "r²SCAN+U+rVV10 (U = 1 eV on V)", "before_relaxation": {"source": "a calculated one from the Materials Project", "space_group": "P2_1/c", "cell": {"a": 6.55, "b": 6.425, "c": 11.998, "beta": 98.79}, "sites": [["V", "2a", 0, 0, 0], ["O", "4e", 0.0784, 0.2233, 0.4337], ["O", "4e", 0.1933, 0.6477, 0.4082], ["O", "4e", 0.2113, 0.5087, 0.2016], ["H", "4e", 0.0191, 0.6338, 0.1186], ["H", "4e", 0.2099, 0.5963, 0.3307], ["H", "4e", 0.2108, 0.1459, 0.6947], ["H", "4e", 0.2155, 0.1554, 0.4531], ["H", "4e", 0.3118, 0.7368, 0.4394], ["H", "4e", 0.3369, 0.5499, 0.1716], ["Cl", "2d", 0.5, 0, 0.5], ["Cl", "4e", 0.2722, 0.0339, 0.1578]]}}, "notes_on_the_results": {"notes": ["DFT reaches this structure both by itself and after a learned potential has taken the relaxation's first steps. No distortion of lower symmetry was looked for, except any that an order of spins or orbitals brings, so the crystal may be unstable against one.", "The lowest orders that were compared lie within 1 meV per magnetic atom of each other, so in this method the crystal would order only below about 10 K, if at all, unless other pairs of spins couple more strongly.", "The strongest bonds, judged by their lengths, form separate VO₄H₈Cl₂ and H₂O groups and single Cl atoms, and the shortest contact between those is O–H at 1.60 Å. Between atoms other than H it is O–O at 2.59 Å.", "The relaxed crystal is itself among the listed phases, one from the Materials Project, and the Materials Project or the COD lists a sample in its space group.", "The magnetic order is undecided, since the lowest states are too close to rank with confidence.", "The gap depends on the order: in r²SCAN+U+rVV10 and on the same k-points, another state, with opposed spins and no net moment, has a gap that is 0.07 eV wider.", "Occupations of the d shells' natural orbitals, out of 1 for each spin, with U = 1 eV on V: V, majority 0.99 × 2, 0.26, 0.23, 0.13 and minority 0.22, 0.20, 0.10, 0.06, 0.05.", "The electrons with a U may settle in several states, and this is the lowest that a search found in this cell.", "The band gap is indirect, from the zone-boundary point k = (0.5, 0, 0) to Γ. Both edges of the gap belong to the majority spin. The least direct gap within one spin lies at the zone-boundary point k = (0.5, 0, 0). Here k is in the reciprocal axes of the conventional cell."]}, "run_times": {"relaxation_and_ground_state": ["The learned potential PET-OMat, first guess at the structure, which DFT may not use (44 atoms): 13 s on 4 vCPUs (Intel Xeon).", "r²SCAN+U+rVV10 single point, 17 runs: from 7 s (44 atoms, 24 k-points, spin-polarised, light settings) to 26 s (88 atoms, 12 k-points, spin-polarised, light settings) on 16 vCPUs (AMD EPYC), summing to 4.0 min.", "r²SCAN+U+rVV10 search for the lowest filling of the orbitals, 3 runs (44 atoms, spin-polarised, light settings): from 11 s (8 k-points) to 44 s (9 k-points) on 16 vCPUs (AMD EPYC), summing to 95 s.", "r²SCAN+U+rVV10 relaxation, 6 runs (spin-polarised): from 19 s (44 atoms, 12 k-points, 5 steps) to 99 s (88 atoms, 48 k-points, 2 steps) on 16 vCPUs (AMD EPYC), summing to 4.4 min.", "r²SCAN+U+rVV10 single point with band energies, 2 runs (44 atoms, 96 k-points, spin-polarised): 28 s (bands at 10 k-points) and 53 s (bands at 73 k-points) on 16 vCPUs (AMD EPYC).", "Together these used 3.0 vCPU-hours."]}}